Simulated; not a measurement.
{"formula": "Ba5NbN5", "space_group": "Pbcm", "property": "relaxed structure and formation energy", "method": {"name": "r²SCAN", "program": "dft", "known_error": "On compounds other than oxides and halides in our tests, it missed measured formation enthalpies by 0.06 eV per atom and volumes by 1.6% on average. Its competing phases and elements may have used any of our builds. Put on one zero, their energies agreed within 0.13 meV per atom in nine of ten, but about one magnetic run in fifty ended in another state."}, "notes": ["A learned potential took the relaxation's first steps, and DFT finished it. No distortion of lower symmetry was looked for, except any that an order of spins or orbitals brings, so the crystal may be unstable against one.", "The hull is built from a list of measured and predicted phases of these elements, in the same method. Most of those were relaxed by a learned potential and then loosely by DFT, which in a few left the potential's cell as it was.", "In our tests the cohesive energies of 22 transition metals missed by 0.4 eV per atom on average, and a compound carries its elements' errors in proportion.", "A label such as Ba1 counts that element's sites, in the structure's order.", "The formation energy is relative to bcc Ba, bcc Nb and N₂ molecules.", "Our list of phases has no other structure of this formula, so none was compared.", "The gap in r²SCAN is typically 20 to 30% too narrow, by our tests."], "values": {"formation_energy_eV_per_atom": -0.986, "energy_above_hull_meV_per_atom": 2, "cohesive_energy_eV_per_atom": 4.67, "band_gap_eV": 1.35, "gap_is_direct": false, "least_direct_gap_eV": 1.5, "density_g_per_cm3": 5.77, "volume_Å3_per_atom": 22.21, "magnetic_order": "none", "dimensions_of_bonding": 3, "is_polar": false, "nearest_neighbours_Å": {"Nb–N": 1.95, "Ba–N": 2.55}, "neighbours": {"Ba1": "4 N (2 at 2.65 and 2 at 2.84 Å) [BaN₄, with angles of 86, 97, 121 and 127°]", "Ba2": "5 N at 2.75 to 3.05 Å [BaN₅ trigonal bipyramid]", "Ba3": "5 N (1 at 2.55, 2 at 2.89 and 2 at 2.93 Å)", "Ba4": "6 N (5 at 2.78 to 2.94 and 1 at 3.37 Å)", "Nb": "4 N (1 at 1.95 and 3 at 1.98 Å) [NbN₄ tetrahedron, angles 105 to 116°]", "N1": "1 Nb at 1.98 Å and 5 Ba (1 at 2.75, 2 at 2.88 and 2 at 3.37 Å)", "N2": "6 Ba at 2.55 to 3.05 Å", "N3 and N4": "1 Nb at 1.95 to 1.98 Å and 5 Ba at 2.78 to 2.94 Å"}, "shortest_distances_of_other_pairs_Å": {"Ba–Ba": 3.53, "Ba–Nb": 3.57}, "lowest_mixture_of_other_formulas": [{"formula": "Ba16Nb5N19", "space_group": "P-1", "share_of_atoms": 0.727, "formation_energy_eV_per_atom": -1.122, "structure_is_from": "the Materials Project"}, {"formula": "Ba12N7", "space_group": "P2/m", "share_of_atoms": 0.244, "formation_energy_eV_per_atom": -0.624, "structure_is_from": "our own calculations"}, {"formula": "BaN2", "space_group": "C2/c", "share_of_atoms": 0.029, "formation_energy_eV_per_atom": -0.68, "structure_is_from": "the Materials Project"}], "energy_above_that_mixture_meV_per_atom": 2}, "structure": {"cell": {"a": 6.752, "b": 18.856, "c": 7.676}, "sites": [["Ba", "4c", 0.0381, 0.25, 0], ["Ba", "4d", 0.1914, 0.0793, 0.25], ["Ba", "4d", 0.4943, 0.2342, 0.25], ["Ba", "8e", 0.278, 0.5728, 0.0077], ["Nb", "4d", 0.2846, 0.409, 0.25], ["N", "4d", 0.0216, 0.4553, 0.25], ["N", "4d", 0.1563, 0.6825, 0.25], ["N", "4d", 0.4808, 0.485, 0.25], ["N", "8e", 0.3467, 0.1491, 0.5421]], "relaxed_in": "r²SCAN", "before_relaxation": {"source": "a guess, made by putting other elements into another crystal's structure, and relaxing or resizing it with learned potentials", "space_group": "Pbcm", "cell": {"a": 6.767, "b": 18.886, "c": 7.672}, "sites": [["Ba", "4c", 0.0329, 0.25, 0], ["Ba", "4d", 0.1777, 0.0794, 0.25], ["Ba", "4d", 0.4934, 0.2333, 0.25], ["Ba", "8e", 0.2872, 0.5735, 0.0049], ["Nb", "4d", 0.2774, 0.4077, 0.25], ["N", "4d", 0.0117, 0.4512, 0.25], ["N", "4d", 0.1592, 0.6809, 0.25], ["N", "4d", 0.4716, 0.4843, 0.25], ["N", "8e", 0.3406, 0.1501, 0.5416]]}}, "notes_on_the_results": {"notes": ["Through its 4 to 6 N, each Ba shares a face with 0 to 1 Ba, edges with 4 to 9 Ba and 0 to 2 Nb, and corners with 3 to 10 Ba (Ba–N–Ba 91 to 167°) and 1 to 4 Nb. Through its 4 N, Nb shares edges with 5 Ba, and corners with 10 Ba.", "The relaxed crystal is itself among the listed phases, one built by analogy with a form of Sr₅NbN₅.", "No moments survive from a start with parallel spins.", "The band gap is indirect, from a point near k = (0.4, 0, 0) to Γ. The least direct gap lies at Γ. Here k is in the reciprocal axes of the conventional cell."]}, "run_times": {"relaxation_and_ground_state": ["The learned potential PET-MAD, first guess at the structure, which DFT may not use (44 atoms): 24 s on 4 vCPUs (AMD EPYC).", "r²SCAN single point, 2 runs (44 atoms): 15 s (12 k-points, spin-polarised) and 16 s (40 k-points) on 16 vCPUs (AMD EPYC).", "r²SCAN relaxation (44 atoms, 12 k-points, 6 steps): 25 s on 16 vCPUs (AMD EPYC).", "r²SCAN single point with band energies, 2 runs (44 atoms, 12 k-points): 23 s (bands at 21 k-points) and 31 s (bands at 33 k-points) on 16 vCPUs (AMD EPYC).", "Together these used 31 vCPU-minutes."]}}